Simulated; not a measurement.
{"formula": "BaRhAsF", "space_group": "P4/nmm", "property": "orbital make-up of the electronic states", "method": {"name": "r²SCAN, with Löwdin's projections of the states", "program": "our DFT code", "known_error": "In our tests on 61 crystals, our DFT code and VASP agreed within 0.05 eV on a centre and 1 point on a share nine times in ten, but another choice of orbitals often changes a share by 10 to 60% of itself, and typically moves a centre by 0.1 eV, or by 0.3 for an early metal's d and 0.7 for a metal's p."}, "notes": ["Our DFT code projects the states on free atoms' orbitals, made orthogonal by Löwdin's method, and our own script averages over energy, so counts and shares are approximate.", "A shell's centre is the mean energy of the middle 80% of its filled states, over all its element's atoms, and its marks are the means around their 10% and 90% points. Its count includes its share of the bonds, so a formally empty shell has one too.", "What a shell has below the lowest energy that is counted, as in the 2s bands of N, O and F, is left out, so its count can be short.", "Energies are from the Fermi level, and states are counted down to −12 eV, or −17 for Ba 5p and As 4s. A shell may have gaps between its marks, so its centre is a mean and needn't be a level. Weight in a distant band can pull a mark far out, and the centre too.", "Densities of states are of both spins, and are converged to about 5%, except beside narrow peaks and in dips. Those at the Fermi level are averaged over about 0.1 eV, so beside a steep edge they take in its tail.", "The rest of the states lies in shells that aren't named, such as most elements' outer s, or in no orbital, as between the atoms. Most metals' empty p shells aren't projected on, so their neighbours' counts and shares take in part of that weight.", "The empty d shell of Ba is projected on for the shares, and not for the counts.", "The d shell of Ba is wide enough to take in part of the neighbours' states, so its weight at the Fermi level can be too high.", "These states are calculated without spin–orbit coupling, which would split Ba 5p."], "caution": "The crystal's structure or ground state is in some doubt; see the notes after the results.", "values": {"filled_shells": {"Ba 5p": {"electrons_per_atom": 5.9, "centre_eV": -13.92, "lower_mark_eV": -14.2, "upper_mark_eV": -12.6}, "Rh 4d": {"electrons_per_atom": 8.4, "centre_eV": -3.21, "lower_mark_eV": -5.3, "upper_mark_eV": -1.5}, "As 4s": {"electrons_per_atom": 1.7, "centre_eV": -11.96, "lower_mark_eV": -12.9, "upper_mark_eV": -8.0}, "As 4p": {"electrons_per_atom": 3.8, "centre_eV": -4.06, "lower_mark_eV": -5.7, "upper_mark_eV": -1.2}, "F 2p": {"electrons_per_atom": 5.7, "centre_eV": -6.54, "lower_mark_eV": -6.9, "upper_mark_eV": -6.1}}, "states_at_the_fermi_level_per_eV_per_atom": 0.32, "mean_states_per_eV_per_atom_in_ranges_from_the_fermi_level": {"−1.5 to 0 eV": 0.23, "−0.3 to 0 eV": 0.36, "0 to 0.3 eV": 0.46, "0 to 1.5 eV": 0.46}, "shares_at_the_fermi_level_percent": {"Rh 4d": 49, "As 4p": 29, "Ba 5d": 14, "F 2p": 1, "As 4s": 1, "the rest": 7}, "states_at_the_fermi_level_per_eV_per_atom_of_its_element": {"Ba 5d": 0.18, "Rh 4d": 0.62, "As 4s": 0.008, "As 4p": 0.37, "F 2p": 0.009}}, "structure": {"origin_choice": 2, "cell": {"a": 4.215, "c": 9.304}, "sites": [["Ba", "2c", 0.25, 0.25, 0.3313], ["Rh", "2a", 0.75, 0.25, 0], ["As", "2c", 0.25, 0.25, 0.8644], ["F", "2b", 0.75, 0.25, 0.5]], "relaxed_in": "r²SCAN", "starting_structure": "a calculated one from the Alexandria database"}, "ground_state": {"method": "r²SCAN", "program": "our DFT code", "energy_above_hull_meV_per_atom": 0, "magnetic_order": "ferromagnetic", "kind_of_order_is_decided_in_this_method": false}, "notes_on_the_results": {"notes": ["Within 1.5 eV of the Fermi level the density of states, per eV and atom and averaged over about 0.1 eV, is highest (0.64) at +0.55 eV. It stays above half of that from +0.03 to +1.18 eV. Within 1.5 eV of the Fermi level it is lowest (0.11) at −0.85 eV.", "The remaining notes are on the crystal's structure and ground state.", "The magnetic order is undecided, since the lowest states are too close to rank with confidence. DFT often gives a metal weak moments that the real one lacks, so this one's may not be real.", "The ground state leaves out spin–orbit coupling, which is strong on Rh, and can change or remove the moments, and with them the order and any gap."]}, "run_times": {"this_property": ["Our DFT code, r²SCAN single point with density of states, 2 runs (8 atoms, 324 k-points, 1,792-point k-mesh for the density of states, spin-polarised): 31 to 32 s each on 16 vCPUs (AMD EPYC).", "Of these, the runs added for the analysis of the shells (methods run: r²SCAN) used 8.3 vCPU-minutes.", "Of these, the runs added for the analysis of the Fermi level (methods run: r²SCAN) used 8.5 vCPU-minutes.", "A calculation may also rest on runs that weren't added for it."]}}